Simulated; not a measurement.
{"formula": "Rb3KI4", "space_group": "P2/c", "property": "electric field gradients and quadrupole couplings", "method": {"name": "r²SCAN+rVV10", "program": "dft", "known_error": "In our tests on 74 crystals, 83 quadrupole couplings of various elements lay typically 10% from the measured ones, and within 25% four times in five, though small ones can be far off."}, "notes": ["The gradients are for atoms at rest. Vzz is the tensor's principal value of largest size. A coupling is the size of eQVzz/h, for the isotope's tabulated quadrupole moment Q (Stone, IAEA, INDC(NDS)-0833, 2021). A site's number counts its element's sites in the structure's order.", "Spin–orbit coupling is left out, which can move the gradients at and beside I. In our tests it moved some heavy elements' by next to nothing, and Bi's in Bi₂Se₃ by over half.", "The remaining notes are on the crystal's structure and ground state.", "The gap of a halide in r²SCAN+rVV10 is typically 25 to 35% too narrow, by our tests.", "With spin–orbit coupling a gap in r²SCAN+rVV10 is usually too narrow, so it needn't be nearer the real one than the gap without."], "structure": {"cell": {"a": 8.859, "b": 10.228, "c": 8.852, "beta": 109.48}, "sites": [["Rb", "2e", 0, 0.124, 0.25], ["Rb", "2e", 0, 0.6259, 0.25], ["Rb", "2f", 0.5, 0.3742, 0.25], ["K", "2f", 0.5, 0.8763, 0.25], ["I", "4g", 0.2535, 0.3705, 0.5047], ["I", "4g", 0.2587, 0.1208, 0.9992]], "relaxed_in": "r²SCAN+rVV10", "starting_structure": "a calculated one from the Alexandria database"}, "values": {"sites": {"Rb1": {"Vzz_1e21_V_per_m2": 0.76, "asymmetry": 0.78, "isotope": "87Rb", "quadrupole_coupling_size_MHz": 2.45, "highest_NQR_line_MHz": 1.34}, "Rb2": {"Vzz_1e21_V_per_m2": -0.77, "asymmetry": 0.07, "isotope": "87Rb", "quadrupole_coupling_size_MHz": 2.49, "highest_NQR_line_MHz": 1.25}, "Rb3": {"Vzz_1e21_V_per_m2": 0.37, "asymmetry": 0.8, "isotope": "87Rb", "quadrupole_coupling_size_MHz": 1.2, "highest_NQR_line_MHz": 0.658}, "K": {"Vzz_1e21_V_per_m2": -0.092, "asymmetry": 0.43, "isotope": "39K", "quadrupole_coupling_size_MHz": 0.134, "highest_NQR_line_MHz": 0.069}, "I1": {"Vzz_1e21_V_per_m2": 1.4, "asymmetry": 0.03, "Vzz_axis": "along its bonds to K and Rb", "isotope": "127I", "quadrupole_coupling_size_MHz": 23.2, "highest_NQR_line_MHz": 6.96}, "I2": {"Vzz_1e21_V_per_m2": -1.39, "asymmetry": 0.07, "Vzz_axis": "towards a neighbouring Rb", "isotope": "127I", "quadrupole_coupling_size_MHz": 23.1, "highest_NQR_line_MHz": 6.93}}}, "ground_state": {"method": "r²SCAN+rVV10", "program": "dft", "energy_above_hull_meV_per_atom": 1, "magnetic_order": "none"}, "notes_on_the_results": {"notes": ["By Löwdin's projections, I1's p orbital along the axis of Vzz holds 1.92 electrons, and the two across it 1.92 each on average; I2's p orbital along the axis of Vzz holds 1.92 electrons, and the two across it 1.92 each on average. These counts move charge from anions to cations, so they compare only between sites with like neighbours, and to about 0.03 electron. In our tests an imbalance of under 0.2 electron followed the gradient poorly."]}, "run_times": {"this_property": ["r²SCAN+rVV10 single point with electric field gradients (16 atoms, 60 k-points): 39 s on 16 vCPUs (Intel Xeon).", "r²SCAN+rVV10 single point (16 atoms, 60 k-points): 32 s on 16 vCPUs (Intel Xeon).", "Together these used 19 vCPU-minutes."]}}